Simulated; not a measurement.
{"formula": "Tl2DyInI6", "space_group": "R3", "property": "electric field gradients and quadrupole couplings", "method": {"name": "r²SCAN+rVV10", "program": "our DFT code", "known_error": "In our tests on 74 crystals, 83 quadrupole couplings of various elements lay typically 10% from the measured ones, and within 25% four times in five, though small ones can be far off."}, "notes": ["The gradients are for atoms at rest. Vzz is the tensor's principal value of largest size. A coupling is the size of eQVzz/h, for the isotope's tabulated quadrupole moment Q (Stone, IAEA, INDC(NDS)-0833, 2021). A site's number counts its element's sites in the structure's order.", "Spin–orbit coupling is left out, which can move the gradients at and beside Tl, In and I. In our tests it moved some heavy elements' by next to nothing, and Bi's in Bi₂Se₃ by over half.", "We haven't compared a gradient at Tl1 and Tl2 with measurement, so the known error doesn't cover it.", "Any hyperfine field from the 4f moments of Dy is left out.", "The remaining notes are on the crystal's structure and ground state.", "Dy is calculated as trivalent, with its 4f electrons held in the core, so their moment and levels are left out. Its PAW file is pslibrary's, regenerated with an added f projector that was set by agreement with VASP.", "The gap in r²SCAN+rVV10 is usually too narrow, but the 4f levels that are left out, above all Pr's and Tb's, can really lie inside a wide gap, and make the real one narrower still.", "With spin–orbit coupling a gap in r²SCAN+rVV10 is usually too narrow, so it needn't be nearer the real one than the gap without.", "The ground state's values with spin–orbit coupling are our DFT code's without it, plus the changes that VASP finds in r²SCAN, since our DFT code can't add it with our PAW files that hold 4f electrons in the core."], "caution": "Some of these results are doubtful; see the notes after them.", "structure": {"cell": {"a": 8.581, "c": 20.828}, "sites": [["Tl", "3a", 0, 0, 0], ["Tl", "3a", 0, 0, 0.4792], ["Dy", "3a", 0, 0, 0.6906], ["In", "3a", 0, 0, 0.201], ["I", "9b", 0.0207, 0.4017, 0.4373], ["I", "9b", 0.059, 0.6808, 0.2693]], "relaxed_in": "r²SCAN+rVV10", "starting_structure": "a calculated one from the Alexandria database"}, "values": {"sites": {"Tl1": {"Vzz_1e21_V_per_m2": 3.82, "asymmetry": 0.0}, "Tl2": {"Vzz_1e21_V_per_m2": 4.14, "asymmetry": 0.0}, "Dy": {"Vzz_1e21_V_per_m2": null}, "In": {"Vzz_1e21_V_per_m2": 1.78, "asymmetry": 0.0, "isotope": "115In", "quadrupole_coupling_size_MHz": 33.1, "highest_NQR_line_MHz": 5.52}, "I1": {"Vzz_1e21_V_per_m2": 13.4, "asymmetry": 0.68, "Vzz_axis": "towards a neighbouring Dy", "isotope": "127I", "quadrupole_coupling_size_MHz": 223, "highest_NQR_line_MHz": 62.1}, "I2": {"Vzz_1e21_V_per_m2": 11.1, "asymmetry": 0.89, "Vzz_axis": "at 15° to its shortest bond (to Dy)", "isotope": "127I", "quadrupole_coupling_size_MHz": 184, "highest_NQR_line_MHz": 49.6}}}, "ground_state": {"method": "r²SCAN+rVV10", "program": "our DFT code", "energy_above_hull_meV_per_atom": 48, "magnetic_order_without_4f_moments": "none"}, "notes_on_the_results": {"notes": ["In 10²¹ V/m², Vzz comes out as +0.17 (asymmetry 0.00) at Dy. That isn't given as a value, since the 4f electrons are frozen as a round shell, which leaves out their own gradient.", "By Löwdin's projections, I1's p orbital along the axis of Vzz holds 1.70 electrons, and the two across it 1.80 each on average; I2's p orbital along the axis of Vzz holds 1.70 electrons, and the two across it 1.79 each on average. These counts move charge from anions to cations, so they compare only between sites with like neighbours, and to about 0.03 electron. In our tests an imbalance of under 0.2 electron followed the gradient poorly.", "Where the asymmetry is near 1, Vzz's sign and axis say little.", "The remaining notes are on the crystal's structure and ground state.", "The ground state's band edges weren't searched for again with spin–orbit coupling, so its gap with that may be too wide."]}, "run_times": {"this_property": ["Our DFT code, r²SCAN+rVV10 single point with electric field gradients (10 atoms, 98 k-points): 25 s on 4 vCPUs (AMD EPYC).", "Our DFT code, r²SCAN+rVV10 single point (10 atoms, 98 k-points): 32 s on 4 vCPUs (AMD EPYC).", "Together these used 3.8 vCPU-minutes."]}}